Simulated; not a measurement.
{"formula": "Ba2MgSb2", "space_group": "Ibam", "property": "dielectric response", "method": {"name": "r²SCAN perturbation theory for the field, and r²SCAN+rVV10 finite displacements for the vibrations, at 0 K", "program": "dft", "known_error": "In our tests against measurements, in r²SCAN, electronic permittivities of main-group and closed-shell compounds were typically 4% too high (65 crystals), and static ones under 20 were 4% off (85, mostly measured at room temperature)."}, "notes": ["In our tests on crystals that have gaps under 1.5 eV and no Pb or Bi, the electronic permittivity was up to 40% off.", "The indices and the reflectance, at normal incidence, hold well below the gap and above the vibrations, and the polarisability is by Clausius and Mossotti's relation. A single permittivity is a mean over directions, and the single index and the reflectance follow from the mean electronic permittivity. The principal indices are listed lowest first, and the birefringence is their spread.", "Tensors have x along a and y in the plane of a and b, and a Born tensor is that of the atom at its site's listed position, with a row for each direction of the field.", "The listed frequencies are harmonic, at Γ and transverse, with each degenerate set given once. Stability away from Γ wasn't calculated.", "The values leave out spin–orbit coupling.", "The remaining notes are on the crystal's structure and ground state.", "Without spin–orbit coupling, a narrow gap in r²SCAN+rVV10 of a compound of Sb, Te, Hg or Tl can be too wide as well as too narrow."], "caution": "Some of these results are doubtful; see the notes after them.", "structure": {"cell": {"a": 7.424, "b": 14.312, "c": 7.047}, "sites": [["Ba", "8j", 0.1887, 0.3589, 0], ["Mg", "4a", 0, 0, 0.25], ["Sb", "8j", 0.2141, 0.1128, 0]], "relaxed_in": "r²SCAN+rVV10", "starting_structure": "a guess, made by putting other elements into another crystal's structure, and relaxing or resizing it with learned potentials"}, "values": {"static_permittivity": 17.6, "electronic_permittivity": 8.72, "ionic_permittivity": 8.84, "refractive_index": 2.95, "principal_refractive_indices": [2.876, 2.901, 3.078], "birefringence": 0.202, "reflectance_below_the_gap": 0.244, "electronic_polarisability_Å3_per_formula_unit": 32.2, "static_permittivity_tensor": [[17.3, 0, 0], [0, 15.2, 0], [0, 0, 20.2]], "electronic_permittivity_tensor": [[8.27, 0, 0], [0, 8.42, 0], [0, 0, 9.48]], "born_charges_e": [{"site": "Ba", "mean": 2.58, "tensor": [[2.53, 0.42, 0], [0.02, 2.54, 0], [0, 0, 2.66]]}, {"site": "Mg", "mean": 1.6, "tensor": [[1.42, 0, 0], [0, 1.24, 0], [0, 0, 2.14]]}, {"site": "Sb", "mean": -3.37, "tensor": [[-3.24, -0.52, 0], [-0.51, -3.16, 0], [0, 0, -3.72]]}], "infrared_active_frequencies_cm-1": [58, 68, 81, 83, 83, 104, 110, 224, 245, 249], "permittivity_that_each_adds": [0.04, 0.54, 2.21, 3.1, 0.03, 1.54, 0.59, 0.48, 0.15, 0.15], "other_optical_frequencies_cm-1": [57, 61, 62, 68, 72, 78, 79, 81, 89, 91, 93, 111, 112, 129, 218, 228, 265], "highest_polar_longitudinal_frequency_cm-1": 257}, "ground_state": {"method": "r²SCAN+rVV10", "program": "dft", "energy_above_hull_meV_per_atom": 0, "magnetic_order": "none"}, "notes_on_the_results": {"notes": ["The least direct gap is only 0.91 eV in r²SCAN+rVV10, whose gaps are usually too narrow, so the electronic permittivity and the figures that grow with it may be too large. In our tests r²SCAN's ε∞ was 7% above measurement in GaAs, but 29% in Cu₂O, whose band edge has d states.", "Of the 8.84 that the ions add to the mean permittivity, 3.10 comes from the vibration at 83 cm⁻¹ (kinetic energy 49% Ba and 49% Sb), 2.21 from that at 81 cm⁻¹ (61% Sb and 39% Ba) and 1.54 from that at 104 cm⁻¹ (52% Ba and 47% Sb). The lowest vibration that adds 0.1 or more is at 68 cm⁻¹ (74% Ba and 26% Sb), and adds 0.54. The polar vibrations' mean frequency, weighted by what each adds and taken over inverse squares, is 89 cm⁻¹.", "The lowest optical vibration's kinetic energy is 70% Sb and 30% Ba, and the highest one's 93% Mg.", "The structure's symmetry forbids piezoelectricity."]}, "run_times": {"this_property": ["r²SCAN+rVV10 finite-difference Γ-point phonons with their ground state (10 atoms, 72 k-points): 80 s on 16 vCPUs (AMD EPYC).", "r²SCAN DFPT permittivity and Born charges with their ground state (10 atoms, 72 k-points, 324-point k-mesh for the density and further k-points of its own for the field's response): 2.5 min on 16 vCPUs (AMD EPYC).", "Together these used 61 vCPU-minutes."]}}